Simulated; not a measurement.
{"formula": "CsKPtBi2", "space_group": "Pmma", "property": "electric field gradients and quadrupole couplings", "method": {"name": "r²SCAN+rVV10", "program": "dft", "known_error": "In our tests on 74 crystals, 83 quadrupole couplings of various elements lay typically 10% from the measured ones, and within 25% four times in five, though small ones can be far off."}, "notes": ["The gradients are for atoms at rest. Vzz is the tensor's principal value of largest size. A coupling is the size of eQVzz/h, for the isotope's tabulated quadrupole moment Q (Stone, IAEA, INDC(NDS)-0833, 2021, and for Bi arXiv:2503.19488). The gradients are calculated with harder PAW data than usual, which can change the gradients at elements other than Bi by about a tenth.", "Spin–orbit coupling is left out, which can move the gradients at and beside Pt and Bi. In our tests it moved some heavy elements' by next to nothing, and Bi's in Bi₂Se₃ by over half.", "The remaining notes are on the crystal's structure and ground state.", "The ground state's two gaps alone don't show whether spin–orbit coupling has inverted the bands.", "Without spin–orbit coupling, the gap in r²SCAN+rVV10 of a compound of Pb, Bi or Po can be far wider than the real one, as it is in PbTe and Bi₂Te₃."], "structure": {"cell": {"a": 6.884, "b": 7.175, "c": 7.474}, "sites": [["Cs", "2e", 0.25, 0, 0.2421], ["K", "2f", 0.25, 0.5, 0.3497], ["Pt", "2b", 0, 0.5, 0], ["Bi", "4k", 0.25, 0.2896, 0.797]], "relaxed_in": "r²SCAN+rVV10", "starting_structure": "a calculated one from the Alexandria database"}, "values": {"sites": {"Cs": {"Vzz_1e21_V_per_m2": 3.41, "asymmetry": 0.77, "isotope": "133Cs", "quadrupole_coupling_size_MHz": 0.283, "highest_NQR_line_MHz": 0.057}, "K": {"Vzz_1e21_V_per_m2": 3.93, "asymmetry": 0.72, "isotope": "39K", "quadrupole_coupling_size_MHz": 5.72, "highest_NQR_line_MHz": 3.1}, "Pt": {"Vzz_1e21_V_per_m2": null}, "Bi": {"Vzz_1e21_V_per_m2": 54.0, "asymmetry": 0.2, "Vzz_axis": "at 66° to its shortest bond (to Pt)", "isotope": "209Bi", "quadrupole_coupling_size_MHz": 551, "highest_NQR_line_MHz": 91.4}}}, "ground_state": {"method": "r²SCAN+rVV10", "program": "dft", "energy_above_hull_meV_per_atom": 7, "magnetic_order": "none"}, "notes_on_the_results": {"notes": ["In 10²¹ V/m², Vzz comes out as +20.2 (asymmetry 0.45) at Pt. That isn't given as a value, since it's what is left of large parts that cancel, on which our codes have disagreed.", "By Löwdin's projections, Bi's p orbital along the axis of Vzz holds 0.99 electrons, and the two across it 1.28 each on average. These counts move charge from anions to cations, so they compare only between sites with like neighbours, and to about 0.03 electron. In our tests such counts followed large changes of a gradient, but not always those of about 10%."]}, "run_times": {"this_property": ["r²SCAN+rVV10 single point with electric field gradients (10 atoms, 120 k-points, 800 eV cutoff): 1.9 min on 4 vCPUs (Intel Xeon).", "r²SCAN+rVV10 single point (10 atoms, 120 k-points): 50 s on 4 vCPUs (Intel Xeon).", "Together these used 11 vCPU-minutes."]}}